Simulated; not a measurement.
{"formula": "LiBaCeO3", "space_group": "Cmcm", "property": "effective masses", "method": {"name": "r²SCAN+U without spin–orbit coupling or phonons, as the bare bands' conductivity masses, averaged over each edge's carriers at 300 K", "program": "The DFT code and BoltzTraP2 26.3.1"}, "notes": ["A carrier's mass is the harmonic mean over directions.", "The distance to the next band is the least at one k-point, among the states within 0.1 eV of the edge.", "The masses are averaged over magnetic domains.", "The moments are held in their order, which a real crystal may have lost at 300 K. Another order, even of nearly the same energy, can halve or double a heavy mass.", "Values are capped at 50 mₑ. A heavier mass is only rough, and the interpolation's noise can make it far too light.", "These masses can depend strongly on the U, and with the same U two codes differed by a quarter in one of our tests. Real carriers in such a crystal may hop as small polarons, which are left out.", "The remaining notes are on the crystal's structure and ground state.", "In our tests on UO₂, CeO₂ and CeF₃, the gap in r²SCAN+U was about 1 to 3 eV too narrow (against the measured gaps in Chen and Kaltsoyannis, J. Phys. Chem. C 126, 11426, 2022; Lukens et al., Chemical Science, 2023; and Itoh et al., Journal of Luminescence, 2009).", "r²SCAN+U can choose the wrong magnetic order, or give one to a crystal that really has none."], "caution": "Some of these results are doubtful; see the notes after them.", "values": {"electron_mass_mₑ": 0.62, "electron_masses_by_direction_mₑ": {"along a": 0.42, "along b": 0.7, "along c": 0.96}, "electron_density_of_states_mass_mₑ": 0.64, "effective_density_of_conduction_states_at_300_K_per_cm3": 1.3e+19, "distance_to_the_next_conduction_band_of_its_spin_eV": 0.75, "hole_mass_mₑ": "over 50", "hole_masses_by_direction_mₑ": {"along b": 38, "along c": "over 50", "along a": "over 50"}, "hole_density_of_states_mass_mₑ": 28, "effective_density_of_valence_states_at_300_K_per_cm3": 3.8e+21, "distance_to_the_next_valence_band_of_its_spin_eV": 0.0}, "structure": {"cell": {"a": 3.621, "b": 11.587, "c": 9.184}, "sites": [["Li", "4c", 0, 0.4703, 0.25], ["Ba", "4c", 0, 0.745, 0.25], ["Ce", "4a", 0, 0, 0], ["O", "4c", 0, 0.0636, 0.25], ["O", "8f", 0, 0.3789, 0.079]], "relaxed_in": "r²SCAN+U (U = 1 eV on Ce)", "starting_structure": "a calculated one from the Alexandria database"}, "ground_state": {"method": "r²SCAN+U", "program": "dft", "energy_above_hull_meV_per_atom": 18, "magnetic_order": "antiferromagnetic"}, "notes_on_the_results": {"notes": ["Holes: 37.7 mₑ along b, 98 along c and 110 along a, with a harmonic mean of 66. Their density-of-states mass, with all bands and valleys, is 28.2 mₑ. At the edge's own wavevector, the next band of its spin lies 0.02 eV lower. Among the states within 0.1 eV of the edge, that vertical distance falls to zero.", "The gap of these bands, 0.53 eV, is well under HSE06's, 1.90, so their edges may be other states than the real ones, or have other shapes.", "The conduction band may be cerium's 4f, which r²SCAN misplaces.", "The magnetic cell is twice as large as the crystal's primitive cell. That folds the bands, so the next band can be the same one, brought from another wavevector."], "on_the_method": {"known_error": "We have no test on magnets or on bands as narrow as its holes', whose masses depend strongly on the functional and the U, and whose real carriers often hop as small polarons."}}, "run_times": {"this_property": ["r²SCAN+U single point with band energies, 5 runs (24 atoms, 96 k-points, spin-polarised): from 57 s (bands at 145 k-points) to 13 min (bands at 320 k-points) on 16 vCPUs, summing to 24 min.", "BoltzTraP2, band interpolation and Boltzmann transport (24 atoms, 8 bands, 328 irreducible k-points): 5 s on 4 vCPUs (AMD EPYC).", "Together these used 6.5 vCPU-hours."]}}